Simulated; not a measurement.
{"formula": "Pd6In2Te", "space_group": "P-62m", "property": "relaxed structure and formation energy", "method": {"name": "r²SCAN", "program": "dft", "known_error": "On alloys and other crystals with few anions or none in our tests, it missed measured formation enthalpies by 0.05 eV per atom and volumes by 1.5% on average. Its competing phases and elements may have used any of our builds. Put on one zero, their energies agreed within 0.13 meV per atom in nine of ten, but about one magnetic run in fifty ended in another state."}, "notes": ["A learned potential took the relaxation's first steps, and DFT finished it. No distortion of lower symmetry was looked for, except any that an order of spins or orbitals brings, so the crystal may be unstable against one.", "The values with spin–orbit coupling rest on a further run, with no atom moved. All the others leave it out.", "The hull is built from a list of measured and predicted phases of these elements, in the same method. Most of those were relaxed by a learned potential and then loosely by DFT, which in a few left the potential's cell as it was.", "In our tests the cohesive energies of 22 transition metals missed by 0.4 eV per atom on average, and a compound carries its elements' errors in proportion.", "The states at the Fermi level are averaged over about 0.1 eV.", "A label such as Pd1 counts that element's sites, in the structure's order.", "Our list of phases has no other structure of this formula, so none was compared."], "structure": {"cell": {"a": 7.337, "c": 3.346}, "sites": [["Pd", "3f", 0.2835, 0, 0], ["Pd", "3g", 0.6172, 0, 0.5], ["In", "2c", "1/3", "2/3", 0], ["Te", "1b", 0, 0, 0.5]], "relaxed_in": "r²SCAN", "before_relaxation": {"source": "a calculated one from the Alexandria database", "space_group": "P-62m", "cell": {"a": 7.427, "c": 3.343}, "sites": [["Pd", "3f", 0.2833, 0, 0], ["Pd", "3g", 0.6194, 0, 0.5], ["In", "2c", "1/3", "2/3", 0], ["Te", "1b", 0, 0, 0.5]]}}, "values": {"formation_energy_eV_per_atom": -0.441, "energy_above_hull_meV_per_atom": 65, "cohesive_energy_eV_per_atom": 3.96, "band_gap_eV": 0.0, "states_at_fermi_level_per_eV_per_atom": 0.22, "unenhanced_sommerfeld_coefficient_mJ_per_K2_per_mol_of_atoms": 0.53, "density_g_per_cm3": 10.6, "volume_Å3_per_atom": 17.33, "magnetic_order": "none", "formation_energy_with_spin_orbit_eV_per_atom": -0.434, "band_gap_with_spin_orbit_eV": 0.0, "states_at_fermi_level_with_spin_orbit_per_eV_per_atom": 0.23, "dimensions_of_bonding": 3, "is_polar": false, "nearest_neighbours_Å": {"Pd–In": 2.65, "Pd–Te": 2.67}, "neighbours": {"Pd1": "2 In at 2.65 Å, 2 Te at 2.67 Å and 8 Pd (2 at 2.97, 4 at 3.03 and 2 at 3.35 Å)", "Pd2": "1 Te at 2.81 Å, 4 In at 2.83 Å and 8 Pd (2 at 2.97, 4 at 3.03 and 2 at 3.35 Å)", "In": "9 Pd (3 at 2.65 and 6 at 2.83 Å) and 2 In at 3.35 Å", "Te": "9 Pd (6 at 2.67 and 3 at 2.81 Å)"}, "lowest_mixture_of_other_formulas": [{"formula": "Pd2In", "space_group": "Pnma", "share_of_atoms": 0.5, "formation_energy_eV_per_atom": -0.566, "structure_is_from": "the Materials Project"}, {"formula": "Pd3Te2", "space_group": "R32", "share_of_atoms": 0.278, "formation_energy_eV_per_atom": -0.398, "structure_is_from": "OQMD"}, {"formula": "Pd3In", "space_group": "I4/mmm", "share_of_atoms": 0.222, "formation_energy_eV_per_atom": -0.503, "structure_is_from": "the Materials Project"}], "energy_above_that_mixture_meV_per_atom": 65}, "notes_on_the_results": {"notes": ["The formation energy is relative to fcc Pd (ferromagnetic in r²SCAN, unlike the real metal; the moments lower that metal by about 10 meV per Pd atom), tetragonal In and trigonal Te.", "No lower state came from starting with parallel spins."]}, "run_times": {"relaxation_and_ground_state": ["The learned potential PET-MAD, first guess at the structure, which DFT may not use (9 atoms): 10 s on 4 vCPUs (Intel Xeon).", "r²SCAN single point, 5 runs (9 atoms): from 10 s (275 k-points, light settings) to 22 s (735 k-points) on 4 vCPUs, summing to 81 s.", "r²SCAN relaxation (9 atoms, 300 k-points, 6 steps): 37 s on 4 vCPUs (Intel Xeon).", "r²SCAN relaxation (9 atoms, 735 k-points, 4 steps): 17 s on 16 vCPUs (Intel Xeon).", "r²SCAN single point with band energies (9 atoms, 324 k-points, bands at 144 k-points): 15 s on 16 vCPUs (AMD EPYC).", "r²SCAN single point with density of states (9 atoms, 144 k-points, 1,152-point k-mesh for the density of states): 29 s on 4 vCPUs (Intel Xeon).", "r²SCAN+SOC single point with density of states (9 atoms, 144 k-points, 1,152-point k-mesh for the density of states): 25 s on 16 vCPUs (AMD EPYC).", "Together these used 26 vCPU-minutes."]}}